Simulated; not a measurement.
{"formula": "CdIn4P4Se", "space_group": "R3m", "property": "point defect", "of": {"defect": "Mg on In's site", "site": ["In", "3a", 0, 0, 0.5945]}, "method": {"name": "r²SCAN+rVV10 supercell at one k-point, searched from several starting structures in PBEsol, corrected for its size, and set against HSE06's band edges", "program": "VASP 6.6.1, with our DFT code for the band edges and the permittivity, and pydefect 0.10.1 for the correction", "known_error": "Twenty-four acceptors' levels were 0.26 eV from measured ones on average, and mostly too deep; formation energies were 0.5 eV off for Schottky and Frenkel pairs, nearly all in halides, and a like calculation of neutral oxygen vacancies was 0.8 eV off."}, "notes": ["Only the nearest neighbours are listed, so longer bonds may be left out."], "caution": "The crystal's structure or ground state is in some doubt; see the notes after the results.", "values": {"host_band_gap_eV": 1.25, "stable_charges": [0, -1], "transition_levels": [{"charges": "0/-1", "above_valence_band_eV": 0.06, "below_conduction_band_eV": 1.19, "kind": "shallow acceptor"}], "formation_energy_with_fermi_level_at_valence_band_top_eV": {"0": 1.08, "-1": 1.14}, "formation_energy_with_fermi_level_in_mid_gap_eV": 0.52, "growth_for_these_energies": {"favours_the_defect": "most", "chemical_potentials_from_elements_at_0_K_eV": {"Mg": -1.54, "In": -0.46}, "in_equilibrium_with": ["the phases into which the crystal would decompose, in its place", "solid CdSe from the Materials Project", "solid InP from the Materials Project", "solid CdP₂ from the Materials Project", "solid Cd₃P₂ from the Materials Project", "solid MgSe from the Materials Project"]}}, "structure": {"cell": {"a": 4.178, "c": 51.618}, "sites": [["Cd", "3a", 0, 0, 0], ["In", "3a", 0, 0, 0.1957], ["In", "3a", 0, 0, 0.3977], ["In", "3a", 0, 0, 0.5945], ["In", "3a", 0, 0, 0.7967], ["P", "3a", 0, 0, 0.0484], ["P", "3a", 0, 0, 0.2455], ["P", "3a", 0, 0, 0.4475], ["P", "3a", 0, 0, 0.8464], ["Se", "3a", 0, 0, 0.645]], "relaxed_in": "r²SCAN+rVV10", "starting_structure": "a calculated one, made by putting other elements into a structure from the Materials Project or the Crystallography Open Database and relaxing it with the learned potential PET-OMat"}, "ground_state": {"method": "r²SCAN+rVV10", "program": "our DFT code", "energy_above_hull_meV_per_atom": 11, "magnetic_order": "none"}, "notes_on_the_results": {"notes": ["Charges from +1 to −1 were calculated, in a supercell of 70 atoms whose images lie 11.1 Å apart. There, at one mean-value k-point, away from Γ, VASP relaxed ten defect structures with PBEsol, and then, with r²SCAN+rVV10, the best at each charge that the defect held. A relaxation stops, often at its first step in the second functional, once it is predicted to gain under 4 meV more in the first or 8 meV in the second, and that gain is counted. One that runs out of steps may have up to 50 meV left. The size correction (after Kumagai and Oba) uses a static permittivity of 12.1 to 12.2 by axis. Of three sites it is on the one that is lowest at a charge of −1, by 0.28 and 0.45 eV in PBEsol. Its other charges were started only there, and on another site its levels may differ. Of the four sites that In has, only three were calculated.", "Aligned by the mean electrostatic potential, HSE06's valence-band top lies 0.22 eV below r²SCAN+rVV10's, and its conduction-band bottom 0.13 eV above r²SCAN+rVV10's, whose gap is 0.89 eV with the supercell's settings. Unless it is said below, a deep level stays put while those edges move, so its depth changes by that edge's shift.", "The level (0/−1) is shallow: no deeper state of its hole was found by a search that began in PBEsol, and a hydrogen-like model with a calculated band mass of 0.61 free-electron masses binds it by roughly 0.056 eV.", "At a charge of −1, it has 3 P at 2.50 Å and 1 Se at 2.53 Å, where In had 3 P at 2.54 Å and 1 Se at 2.61 Å.", "These energies put the crystal 11 meV per atom above its competing phases of other formulas, which is within the functional's error, so it is taken as level with them, which narrows the chemical potentials' range or fixes them.", "With the Fermi level less than 0.11 eV below the conduction-band bottom its energy is below zero, so it would form until it had pushed the Fermi level back.", "The remaining notes are on the crystal's structure and ground state.", "At its size, the gap in r²SCAN+rVV10 is typically 20 to 40% too narrow, by our tests, and can be under half the real one."]}, "run_times": {"this_property": ["Our DFT code, r²SCAN single point, 2 runs (10 atoms): 10 s (49 k-points) and 15 s (196 k-points) on 4 vCPUs.", "Our DFT code, r²SCAN single point with band energies, 2 runs (10 atoms, 121 k-points): 14 s (bands at 3 k-points) and 24 s (bands at 72 k-points) on 4 vCPUs (AMD EPYC).", "Our DFT code, HSE06 single point with band energies (10 atoms, 100 k-points, bands at 1 k-point): 2.1 min on 16 vCPUs (AMD EPYC).", "Our DFT code, r²SCAN single point with band energies (10 atoms, 100 k-points, bands at 4 k-points): 13 s on 4 vCPUs (AMD EPYC).", "Our DFT code, r²SCAN DFPT Γ-point phonons, permittivity and Born charges with their ground state (10 atoms, 121 k-points, 484-point k-mesh for the density and further k-points of its own for the field's response): 2.1 min on 16 vCPUs (AMD EPYC).", "pydefect, finite-size charge corrections, 9 runs: 2 to 4 s each on 4 vCPUs (AMD EPYC), summing to 26 s.", "Its runs, timed or not, include those on the perfect crystal, and any on an element, but not those behind its hull of competing phases."]}}